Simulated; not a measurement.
{"formula": "Sr8Zn2In", "space_group": "C2/m", "property": "orbital make-up of the electronic states", "method": {"name": "r²SCAN, with Löwdin's projections of the states", "program": "our DFT code", "known_error": "In our tests on 61 crystals, our DFT code and VASP agreed within 0.05 eV on a centre and 1 point on a share nine times in ten, but another choice of orbitals often changes a share by 10 to 60% of itself, and typically moves a centre by 0.1 eV, or by 0.3 for an early metal's d and 0.7 for a metal's p."}, "notes": ["Our DFT code projects the states on free atoms' orbitals, made orthogonal by Löwdin's method, and our own script averages over energy, so counts and shares are approximate.", "The remaining notes are on the crystal's structure and ground state.", "r²SCAN can give a metal moments that are too large, or that the real one lacks, and can choose the wrong order."], "values": {"filled_shells": null, "shares_at_the_fermi_level_percent": null}, "structure": {"cell": {"a": 10.195, "b": 14.996, "c": 6.146, "beta": 104.62}, "sites": [["Sr", "4g", 0, 0.2381, 0], ["Sr", "4i", 0.3704, 0, 0.1923], ["Sr", "8j", 0.193, 0.1296, 0.5874], ["Zn", "4h", 0, 0.3166, 0.5], ["In", "2a", 0, 0, 0]], "relaxed_in": "r²SCAN", "starting_structure": "a calculated one from the Alexandria database"}, "ground_state": {"method": "r²SCAN", "program": "our DFT code", "energy_above_hull_meV_per_atom": 77, "magnetic_order": "ferromagnetic"}, "notes_on_the_results": {"notes": ["A run for this analysis departs from the ground state's: a moment differs by 0.28 μB. So one of the two isn't converged, or they are in different states. For that reason its figures, which follow, don't count as the crystal's values. Filled states per atom, of the shells that this analysis covers, with their centre, and in brackets their mean energies around the 10% and the 90% mark: Zn 3d, 10.0 electrons at −7.15 eV (−7.17 to −7.10); In 5s, 1.7 electrons at −4.87 eV (−5.27 to −2.70); In 5p, 3.7 electrons at −0.88 eV (−1.95 to −0.21). Energies are from the Fermi level, and states are counted down to −17 eV. A shell may have gaps between its marks, and a little weight in a distant band can pull either one far out.", "A run for this analysis departs from the ground state's: a moment differs by 0.28 μB. So one of the two isn't converged, or they are in different states. For that reason its figures, which follow, don't count as the crystal's values. States at the Fermi level, per eV and per atom of each element: Sr 4d 0.495, Zn 3d 0.003, In 5s 0.009 and In 5p 0.483. So the states there are 67% Sr 4d, 8% In 5p and 25% in other orbitals. The d shell of Sr is wide enough to take in part of its neighbours' states, so its share can be too high. All the states, of both spins, per eV and atom: 0.537 at the Fermi level. Below it they average 0.862 over 0.3 eV and 0.697 over 1.5 eV, and above it 0.902 and 1.093. Within 1.5 eV of the Fermi level, and averaged over about 0.1 eV, that density is highest (1.33) at the upper end of that range. It is lowest (0.33) at −1.45 eV."]}, "run_times": {"this_property": ["Our DFT code, r²SCAN single point with density of states, 7 runs (11 atoms, 704-point k-mesh for the density of states, spin-polarised): from 3.1 min (150 k-points) to 7.5 min (441 k-points) on 16 vCPUs (AMD EPYC), summing to 34 min.", "Our DFT code, r²SCAN single point with density of states (11 atoms, 441 k-points, 704-point k-mesh for the density of states, spin-polarised): 3.2 min on 32 vCPUs (AMD EPYC).", "Together these used 11 vCPU-hours.", "Of these, the runs added for the analysis of the shells (methods run: r²SCAN) used 5.3 vCPU-hours.", "Of these, the runs added for the analysis of the Fermi level (methods run: r²SCAN) used 5.6 vCPU-hours.", "A calculation may also rest on runs that weren't added for it."]}}